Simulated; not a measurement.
{"formula": "Be2SnSiAs4", "space_group": "I-4", "property": "point defect", "of": {"defect": "Al on Sn's site"}, "method": {"name": "HSE06 supercell at one k-point, with the atoms held where r²SCAN left them after a search in PBEsol, and corrected for its size", "program": "VASP 6.6.1, with our DFT code for the band gap and the permittivities, and pydefect 0.10.1 for the correction"}, "notes": ["Charges from +1 to −1 were calculated, in a supercell of 48 atoms whose images lie 10.2 Å apart. There, at one mean-value k-point, away from Γ, VASP relaxed eight defect structures with PBEsol, and then, with r²SCAN, the best at each charge that the defect held. A relaxation stops, often at its first step in the second functional, once it is predicted to gain under 4 meV more in the first or 8 meV in the second, and that gain is counted. One that runs out of steps may have up to 50 meV left. The size correction (after Kumagai and Oba) uses a static permittivity of 12.0 to 12.1 by axis.", "Only the nearest neighbours are listed, so longer bonds may be left out.", "A shallow level's depth isn't the hybrid's own, since the model takes its mass and permittivity from the study in r²SCAN.", "The remaining notes are on the crystal's structure and ground state.", "With spin–orbit coupling a gap in r²SCAN is usually too narrow, so it needn't be nearer the real one than the gap without."], "caution": "Some of these results are doubtful; see the notes after them.", "values": {"host_band_gap_eV": 1.31, "stable_charges": [0, -1], "transition_levels": [{"charges": "0/-1", "above_valence_band_eV": 0.03, "below_conduction_band_eV": 1.28, "kind": "shallow acceptor"}]}, "structure": {"cell": {"a": 5.475, "c": 10.974}, "sites": [["Be", "2a", 0, 0, 0], ["Be", "2c", 0, 0.5, 0.25], ["Sn", "2b", 0, 0, 0.5], ["Si", "2d", 0, 0.5, 0.75], ["As", "8g", 0.2164, 0.23, 0.1322]], "relaxed_in": "r²SCAN", "starting_structure": "a calculated one from the Open Quantum Materials Database"}, "ground_state": {"method": "r²SCAN", "program": "our DFT code", "energy_above_hull_meV_per_atom": 14, "magnetic_order": "none"}, "notes_on_the_results": {"notes": ["VASP then ran HSE06 on two of the defect's structures and on the perfect cell, with the atoms held. Those are the states that were stable in r²SCAN or might become so, and the hybrid hasn't tested any other charge. The valence-band top is the perfect cell's highest level, moved by r²SCAN's step from its k-point to the true top, and the gap of 1.3 eV is HSE06's by our DFT code. These values leave out spin–orbit coupling, which narrows the ground state's gap by 0.10 eV.", "As the Fermi level rises through the gap, the defect's charge goes from 0 to −1. (0/−1) is shallow: no deeper state of its hole was found, and a hydrogen-like model with a calculated band mass of 0.33 free-electron masses binds it by roughly 0.031 eV. No positive state was found to be stable in the gap.", "Counting from the valence-band top, the study from r²SCAN's energies, in the same gap, has (0/−1) shallow, about 0.031 eV from the valence-band top by a hydrogen-like model.", "At a charge of −1, it has 4 As at 2.45 Å, where Sn had 4 As at 2.59 Å.", "In HSE06 some of the charge is in a band at a charge of 0, so that state is left out.", "These further numbers aren't settled. A state at a charge of 0 isn't counted, since some of the charge is in a band. If it is counted, then by HSE06's own states, at 0 and −1, (0/−1) lies 0.17 eV inside the valence band. The energy of so spread a hole depends on the cell. At its one k-point, the perfect crystal's highest filled level lies 0.54 eV below the valence-band top, and the hole gains up to 0.13 eV by exchange with itself.", "The remaining notes are on the crystal's structure and ground state.", "At its size, the gap in r²SCAN is typically 20 to 40% too narrow, by our tests, and can be under half the real one."], "on_the_method": {"known_error": "Only two deep acceptors' levels were checked, which were 0.06 and 0.13 eV deeper than measured."}}, "run_times": {"this_property": ["Our DFT code, r²SCAN single point (8 atoms, 75 k-points): 7 s on 4 vCPUs (AMD EPYC).", "Our DFT code, HSE06 single point with band energies (8 atoms, 5×5×5 k-mesh, bands at 4 k-points): 92 s on 16 vCPUs (AMD EPYC).", "Our DFT code, r²SCAN single point with band energies (8 atoms, 128 k-points, bands at 4 k-points): 9 s on 4 vCPUs (AMD EPYC).", "Our DFT code, r²SCAN DFPT Γ-point phonons, permittivity and Born charges with their ground state (8 atoms, 128 k-points, 432-point k-mesh for the density and further k-points of its own for the field's response): 82 s on 16 vCPUs (AMD EPYC).", "pydefect, finite-size charge corrections, 8 runs: 2 to 3 s each on 4 vCPUs, summing to 17 s.", "Its runs, timed or not, include those on the perfect crystal, and the semilocal search for the defect's structures."]}}